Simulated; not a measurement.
{"material": "amorphous Si₇₇N₂₃ at 2.250 g/cm³", "family": "covalent amorphous films", "design": {"base": "Si", "second": "N", "second_percent": 23, "third": null, "third_percent": 0, "fourth": null, "fourth_percent": 0, "packing": 89}, "nominal_atomic_percent": {"N": 23.0, "Si": 77.0}, "method": "One cell of this glass, which learned potentials quenched from the melt and DFT then relaxed. One cell's values scatter about the glass's. Springs hindered gas molecules from forming while it was hot, and where there is Si they also hinder any O from bonding to C or H. The density is an input. So fast a quench leaves far more dangling bonds than a real film has, and the composition may really crystallise or unmix. VASP then calculated the cells in r²SCAN+rVV10 at one k-point, without spin. A cell counts as relaxed if no force is over 0.15 eV/Å. A learned potential proposes how the ions follow a strain or a field, and directions in which it slides are pinned. That can leave one cell's modulus a fifth too high. The moduli are Voigt's averages, an upper bound. Neighbours are counted within 0.4 Å of the sum of their covalent radii but not across four-membered rings, and their means are over the atoms other than hydrogen. The mean bond length averages each kind of bond's median, and leaves out bonds to hydrogen. The formation energy is from the elements' crystals and molecules, whose runs had their own cutoff and k-meshes, with no correction. The electrons' responses are plain r²SCAN's. The spectrum is of independent electrons on a finer mesh, with the empty bands raised by HSE06's shift. The index is at 633 nm, from ε∞ in a finite field, with that spectrum's dispersion. A defect's absorption can pull a cell's index below √ε∞.", "check_against_measurements": {"summary": "Against measurements on deposited films, at their measured densities, this method's mean error, and its root-mean-square error in a change, were: Young's modulus 15% high and 31% (9 cases, and 4 with no value); index 31% high and 76% (10 cases, and 7 with no value); dielectric constant κ 4% low and 23% (13 cases, and 1 with no value). Over amorphous materials of all sorts, they were 1% high and 2% for 50 bond lengths, and 1% high and 13% for 53 coordination numbers. The index did no better than predicting no change. No formation energy or thermal conductivity was compared.", "properties": {"Young's modulus": {"bar": "missed, with an error in a change of 31%, against a bar of 22% and 143% for predicting no change", "least_change_taken_as_resolved": "37%"}, "dielectric constant κ": {"bar": "missed, with an error in a change of 23%, against a bar of 15% and 40% for predicting no change", "least_change_taken_as_resolved": "27%"}, "mean bond length": {"bar": "missed, with an error in a change of 2.7% among films, against a bar of 2% and 22% for predicting no change", "least_change_taken_as_resolved": "4%"}, "mean coordination number": {"bar": "missed, with an error in a change of 13% (15% among films), against a bar of 10% and 69% for predicting no change", "least_change_taken_as_resolved": "17%"}}, "failed": {"refractive index": "an error in a change of 76%, against a bar of 3.5% and 18% for predicting no change"}}, "atoms_in_the_cell": {"N": 24, "Si": 79}, "density_g_per_cm3": 2.25, "youngs_modulus_gpa": 117.292, "mean_coordination": 3.709, "mean_bond_length_angstrom": 2.173, "formation_energy_ev_per_atom": -0.17, "pressure_gpa": -6.082, "bulk_modulus_gpa": 62.141, "shear_modulus_gpa": 49.473, "failures": [], "structure_from_the_learned_potential": {"cubic_cell_side_angstrom": 12.354, "positions_angstrom": {"N": [[3.025, 5.874, 11.419], [3.282, 8.896, 11.187], [0.833, 9.607, 3.773], [11.546, 10.602, 8.742], [11.12, 2.283, 9.285], [3.448, 10.927, 9.05], [1.113, 6.189, 9.314], [11.326, 7.859, 8.858], [9.577, 1.537, 11.884], [1.02, 0.407, 8.795], [12.168, 6.142, 6.816], [11.435, 0.005, 10.839], [3.864, 7.265, 9.115], [9.961, 11.306, 6.537], [1.566, 8.87, 8.644], [5.277, 7.189, 11.999], [12.099, 1.614, 0.785], [0.271, 2.531, 6.846], [10.719, 5.113, 9.074], [11.985, 9.229, 6.36], [1.956, 10.008, 1.087], [9.268, 0.181, 9.062], [9.918, 2.224, 2.526], [1.27, 10.736, 10.716]], "Si": [[5.792, 4.09, 4.547], [7.378, 7.273, 4.266], [7.431, 7.342, 8.008], [1.508, 8.883, 2.324], [1.546, 5.28, 10.733], [3.352, 1.547, 10.793], [10.464, 4.721, 0.234], [8.916, 5.832, 1.638], [1.621, 2.263, 5.706], [2.026, 4.514, 4.675], [8.531, 9.264, 9.062], [5.024, 8.031, 7.933], [1.425, 11.257, 0.044], [3.776, 1.488, 7.169], [11.106, 7.104, 3.721], [2.218, 7.235, 8.429], [8.556, 0.429, 0.503], [7.684, 3.898, 5.939], [1.191, 1.847, 1.809], [4.933, 6.446, 1.248], [0.399, 2.045, 8.558], [11.792, 12.346, 0.183], [12.235, 9.142, 8.114], [6.783, 7.819, 11.392], [6.611, 11.963, 11.745], [2.194, 3.294, 9.631], [0.382, 8.371, 5.002], [3.555, 9.515, 0.513], [7.913, 3.183, 8.179], [9.082, 0.268, 5.74], [10.296, 10.979, 1.462], [12.12, 7.483, 1.53], [6.064, 3.904, 9.532], [10.911, 5.625, 5.676], [10.241, 8.057, 10.23], [8.328, 9.8, 2.359], [4.128, 7.425, 5.856], [7.417, 4.062, 1.1], [11.893, 6.255, 8.521], [5.33, 8.629, 4.11], [5.054, 10.425, 8.486], [3.615, 4.798, 0.382], [8.413, 8.006, 0.762], [5.6, 3.597, 12.032], [4.058, 3.716, 8.048], [1.447, 6.532, 6.122], [5.684, 1.671, 10.807], [10.565, 1.752, 4.193], [4.913, 11.472, 1.05], [6.65, 10.013, 10.274], [9.912, 11.064, 8.283], [11.105, 3.251, 6.146], [12.03, 10.975, 3.683], [2.802, 0.23, 8.929], [9.755, 5.692, 10.468], [10.256, 1.083, 10.254], [4.055, 4.979, 5.826], [0.319, 5.419, 0.52], [10.724, 10.145, 5.526], [8.45, 6.141, 6.095], [0.474, 0.942, 3.93], [2.945, 0.612, 0.588], [10.583, 8.811, 0.184], [8.115, 0.912, 7.862], [10.555, 2.422, 0.829], [8.171, 2.115, 2.244], [10.244, 3.557, 8.399], [0.145, 11.606, 9.751], [6.839, 12.212, 4.974], [7.447, 5.991, 9.939], [5.845, 12.347, 7.156], [6.561, 5.539, 2.773], [3.774, 8.075, 2.395], [2.432, 9.776, 9.904], [1.82, 4.185, 1.99], [3.9, 7.284, 10.91], [9.335, 8.656, 4.133], [7.007, 2.123, 4.303], [6.188, 10.741, 3.159]]}}, "structure_relaxed_by_dft": {"cubic_cell_side_angstrom": 12.354, "positions_angstrom": {"N": [[3.039, 5.857, 11.454], [3.29, 8.872, 11.2], [0.879, 9.544, 3.8], [11.549, 10.606, 8.734], [11.137, 2.259, 9.285], [3.44, 10.91, 9.072], [1.106, 6.171, 9.348], [11.329, 7.848, 8.857], [9.491, 1.56, 11.83], [1.039, 0.399, 8.864], [12.163, 6.097, 6.84], [11.39, 12.332, 10.862], [3.86, 7.249, 9.113], [9.956, 11.332, 6.529], [1.557, 8.852, 8.659], [5.321, 7.17, 11.976], [12.03, 1.615, 0.766], [0.27, 2.494, 6.869], [10.72, 5.098, 9.113], [11.964, 9.234, 6.359], [1.945, 9.969, 1.091], [9.262, 0.181, 9.031], [9.822, 2.157, 2.511], [1.255, 10.712, 10.746]], "Si": [[5.818, 4.188, 4.609], [7.449, 7.312, 4.242], [7.446, 7.399, 7.948], [1.535, 8.824, 2.331], [1.557, 5.256, 10.761], [3.456, 1.552, 10.824], [10.371, 4.726, 0.301], [8.931, 6.005, 1.732], [1.603, 2.223, 5.7], [2.032, 4.497, 4.723], [8.573, 9.256, 9.062], [4.996, 8.021, 7.899], [1.404, 11.242, 0.068], [3.794, 1.483, 7.214], [11.046, 7.069, 3.697], [2.202, 7.211, 8.435], [7.956, 1.051, 0.144], [7.72, 3.899, 5.947], [1.147, 1.83, 1.793], [4.986, 6.422, 1.219], [0.428, 2.029, 8.586], [11.721, 12.313, 0.217], [12.233, 9.138, 8.109], [6.828, 7.832, 11.386], [6.45, 11.817, 11.726], [2.242, 3.282, 9.663], [0.376, 8.346, 5.028], [3.558, 9.492, 0.525], [7.896, 3.207, 8.221], [9.067, 0.315, 5.747], [10.606, 10.791, 1.6], [12.187, 7.363, 1.574], [6.108, 4.103, 9.56], [10.9, 5.631, 5.692], [10.292, 8.071, 10.264], [8.418, 9.953, 2.299], [4.043, 7.454, 5.825], [7.424, 4.178, 0.968], [11.896, 6.234, 8.541], [5.384, 8.607, 4.12], [5.04, 10.402, 8.493], [3.662, 4.744, 0.393], [8.464, 8.119, 0.761], [5.612, 3.509, 11.873], [4.107, 3.719, 8.093], [1.449, 6.545, 6.14], [5.824, 1.485, 10.576], [10.515, 1.707, 4.179], [4.862, 11.452, 1.094], [6.652, 9.957, 10.251], [9.913, 11.059, 8.272], [11.109, 3.219, 6.15], [12.067, 10.918, 3.658], [2.827, 0.225, 8.987], [9.739, 5.713, 10.48], [10.238, 1.064, 10.236], [4.066, 4.996, 5.881], [0.304, 5.318, 0.536], [10.723, 10.166, 5.51], [8.485, 6.165, 6.055], [0.451, 0.904, 3.9], [2.927, 0.606, 0.584], [10.726, 8.728, 0.232], [8.07, 0.93, 7.881], [10.488, 2.412, 0.848], [8.067, 2.28, 2.226], [10.257, 3.542, 8.412], [0.133, 11.594, 9.781], [6.825, 12.25, 4.973], [7.461, 6.084, 9.877], [5.841, 12.352, 7.171], [6.641, 5.565, 2.745], [3.83, 8.046, 2.402], [2.424, 9.758, 9.919], [1.848, 4.142, 1.997], [3.913, 7.261, 10.908], [9.358, 8.725, 4.087], [6.945, 2.178, 4.309], [6.228, 10.758, 3.155]]}}, "run_times": ["melt and quenches on learned NEPs in LAMMPS, and an anneal on PET-MAD-S 1.6, 6 runs (97 to 103 atoms): 4,462 to 6,004 s each on 4 vCPUs (AMD EPYC).", "r²SCAN+rVV10 relaxation in VASP, 6 runs (97 to 103 atoms): 453 to 1,578 s each on 16 vCPUs (AMD EPYC).", "r²SCAN response to a field in VASP, 4 runs (97 to 103 atoms): 1,270 to 3,655 s each on 16 vCPUs (AMD EPYC, Intel Xeon).", "r²SCAN response to a field in VASP (again, by damped steps, as the Born charges had missed their sum rule) (97 atoms): 4,753 s on 16 vCPUs (Intel Xeon).", "r²SCAN+rVV10 force constants in VASP, 4 runs (97 to 103 atoms): 497 to 1,031 s each on 16 vCPUs (AMD EPYC, Intel Xeon).", "r²SCAN+rVV10 elastic constants in VASP, 6 runs (97 to 103 atoms): 922 to 2,369 s each on 16 vCPUs (AMD EPYC, Intel Xeon).", "HSE06 levels in VASP, 4 runs (97 to 103 atoms): 89 to 150 s each on 16 vCPUs (AMD EPYC, Intel Xeon).", "r²SCAN optical spectrum in VASP, 4 runs (97 to 103 atoms): 512 to 931 s each on 16 vCPUs (AMD EPYC, Intel Xeon).", "r²SCAN response to a field in VASP (again, by damped steps, as the Born charges had missed their sum rule), with no result: 8,624 s on 16 vCPUs (AMD EPYC)."]}